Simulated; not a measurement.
{"formula": "Ba4La2RuSbO12", "space_group": "C2/m", "property": "band gap", "method": {"name": "HSE06, without phonons or spin–orbit coupling", "program": "dft", "known_error": "In our one test on a magnet of a 4d or 5d metal HSE06's gap was about 2 eV wider than the measured one, and in 44 magnetic insulators of 3d metals it missed by 0.7 eV on average."}, "notes": ["Excitations within a partly filled d shell can absorb light far below this gap.", "Spin–orbit coupling, which is left out, may change this gap.", "The remaining notes are on the crystal's structure and ground state.", "The magnetic orders were compared without spin–orbit coupling, which is strong on Ru, and can change which is lowest.", "r²SCAN can choose the wrong magnetic order, or give one to a crystal that really has none."], "caution": "The crystal's structure or ground state is in some doubt; see the notes after the results.", "structure": {"cell": {"a": 10.494, "b": 6.062, "c": 10.58, "beta": 108.97}, "sites": [["Ba", "4i", 0.1222, 0, 0.371], ["Ba", "4i", 0.3707, 0, 0.1155], ["La", "4i", 0.2511, 0, 0.7482], ["Ru", "2a", 0, 0, 0], ["Sb", "2d", 0, 0.5, 0.5], ["O", "4i", 0.0932, 0, 0.8659], ["O", "4i", 0.4212, 0, 0.6479], ["O", "8j", 0.1245, 0.2279, 0.1009], ["O", "8j", 0.131, 0.2678, 0.5952]], "relaxed_in": "r²SCAN", "starting_structure": "a calculated one from the Materials Project"}, "values": {"band_gap_eV": 2.84, "gap_type": null, "least_direct_gap_eV": null, "band_gap_with_spin_orbit_eV": null}, "ground_state": {"method": "r²SCAN", "program": "dft", "energy_above_hull_meV_per_atom": 0, "band_gap_eV": 1.54, "band_gap_with_spin_orbit_eV": 1.54, "magnetic_order": "antiferromagnetic"}, "notes_on_the_results": {"notes": ["Whether the gap is direct is left open, since the calculated cell, of 40 atoms, is nearly 4 copies of a smaller one, whose bands it folds together.", "HSE06 with spin–orbit coupling isn't set up here for magnets. The change that the coupling makes in r²SCAN would leave a gap of 2.83 eV, but what it does to this partly filled shell there needn't hold in HSE06.", "The remaining notes are on the crystal's structure and ground state.", "The crystal's relaxation began in space group P-1 with 20 atoms in the primitive cell, and ended within 0.03 Å of the higher symmetry of space group C2/m.", "A non-collinear magnetic order, of which none was calculated, is likely to be lower."]}, "run_times": {"this_property": ["HSE06 single point with band energies (40 atoms, 12 k-points, bands at 6 k-points, spin-polarised): 79 s on 32 vCPUs (AMD EPYC)."]}}